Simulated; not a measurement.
{"formula": "K2Y2ZrS6", "space_group": "C2/m", "property": "Bader charges", "method": {"name": "r²SCAN+rVV10, with Bader's analysis of the density", "program": "our DFT code", "known_error": "In our tests on over 100 crystals, our DFT code's and VASP's mean charges of an element differed by 0.01 e in the median, and by about 0.3 e at most, in perchlorates, where our DFT code's match a calculation with all the electrons."}, "notes": ["A Bader charge is not an oxidation state: in a salt it's usually smaller, and in an alloy it also counts how the atoms share the space.", "Our own script averages the atoms' charges, and gives any maximum of the density on a bond between two like atoms of a non-metal or metalloid to those atoms.", "The remaining notes are on the crystal's structure and ground state.", "The gap in r²SCAN+rVV10 is typically 20 to 30% too narrow, by our tests."], "values": {"mean_charges_e": {"K": 0.82, "Y": 2.02, "Zr": 2.24, "S": -1.32}, "mean_basin_volumes_Å3": {"K": 21.5, "Y": 14.3, "Zr": 12.5, "S": 33.4}}, "structure": {"cell": {"a": 6.783, "b": 11.664, "c": 7.738, "beta": 107.35}, "sites": [["K", "4g", 0, 0.17, 0], ["Y", "4h", 0, 0.3337, 0.5], ["Zr", "2c", 0, 0, 0.5], ["S", "4i", 0.2483, 0, 0.3029], ["S", "8j", 0.2263, 0.1589, 0.698]], "relaxed_in": "r²SCAN+rVV10", "starting_structure": "a calculated one from the Alexandria database"}, "ground_state": {"method": "r²SCAN+rVV10", "program": "our DFT code", "energy_above_hull_meV_per_atom": 0, "magnetic_order": "none"}, "notes_on_the_results": {"notes": ["The basins leave out 3% of the cell, where the density is under 0.001 electrons per bohr³."]}, "run_times": {"this_property": ["Our DFT code, r²SCAN+rVV10 single point with Bader charges (11 atoms, 180 k-points): 11 s on 16 vCPUs (Intel Xeon)."]}}